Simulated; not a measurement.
{"fragment": "Ni(CH3N(CH3)CH2C(CH3)O)", "formula": "NiC5H11NO", "face": "δ-Ni₂Si(100)", "about": "Part of a network of reactions for the thermal atomic layer deposition of Ni2Si on itself. The slab was cut from the crystal at rev-vdW-DF2's lattice (a = 5.016, b = 3.715, c = 7.040 Å), and is 6.9 Å thick, with its lowest 44% of atoms held and Ni outermost. In rev-vdW-DF2 it had the lowest surface energy, by only 1 to 3%, of 57 endings of 9 low-index faces that aren't polar, each in its smallest cell, at chemical potentials midway between those of the film's equilibria with its two neighbouring solids. In rev-vdW-DF2's tests of this slab with Cl, CO and an adatom, a finer k-mesh than the energies' moved an energy of adsorption by up to 0.007 eV (0.5%), a wider cell (where the site was the same) by 0.009 eV (0.7%), and more held layers by 0.07 eV (5.0%), where the percentages are of those energies' mean size. The film is taken to be this form of the crystal, though it may grow in another, or be amorphous.", "method": "Plane-wave PAW DFT. rev-vdW-DF2 made the structures and vibrations, from starts that learned potentials proposed, and r²SCAN+rVV10, optB88-vdW and RPBE are single points on those structures. optB88-vdW is close kin to rev-vdW-DF2, so their agreement shows little, and RPBE has no dispersion, so it binds large fragments too weakly. A star marks what is adsorbed. Each fragment is alone in its cell on a clean face, where a film that grows is crowded and rough. Energies are electronic, with no zero-point energy unless they say so. The slab is Ni48Si24, with its lowest 32 atoms held, in a cell of 1.05 nm² by 25 Å, with a dipole correction. Its k-mesh is 2×2 shifted for structures and 3×3 for energies, which are extrapolated from a Gaussian smearing of 0.2 eV. Each energy had a search for lower electronic states. rev-vdW-DF2's also tested for a magnet, and the other methods have spin only where it found one. Free molecules and solids were relaxed in rev-vdW-DF2 too, in cells and meshes of their own, and each method has one cutoff for them and the slab. Atoms count as bonded within 1.22 times the sum of their covalent radii plus 0.1 Å, and hollows of different stacking aren't told apart. Wavenumbers are with the slab held still, so by the reduced mass the stretch of a bond to one of its atoms is too low, by up to about half where that atom is much the lighter.", "search": "The learned potential PET-MAD relaxed 112 starts, which were made by docking it at random sites. It then tried 96 changes to the lowest. Another learned potential relaxed 144 more starts. DFT relaxed 5 of the proposed structures.", "known_errors": ["Against 9 binding energies of H, O and small molecules on Ru, Rh and Ir, derived from measurements, the mean absolute error was 0.33 eV (29% of the mean size) in rev-vdW-DF2, 0.49 (43%) in r²SCAN+rVV10, 0.33 (29%) in optB88-vdW and 0.29 (25%) in RPBE. In rev-vdW-DF2, all of them were too strong. RPBE's error is mostly that of NH₃ and two alkanes, which it binds too weakly or not at all. In rev-vdW-DF2, 7 differences between them of over 0.2 eV (0.61 on average) were 25% off, and 100% had the right sign. So rev-vdW-DF2 missed our pass mark (0.2 eV and 25%, with differences under 50% off and 85% right in sign). Trends between faces are barely tested. No measured case had a halogen, a precursor or a large ligand, or was on Mo or a compound.", "In all 26 whole reactions that were checked against tabulated enthalpies (of metal halides, carbonyls and RuO₄), all four methods put the way from the gaseous precursor to the film too far uphill, by a mean 1.6 to 1.9 eV a molecule (47% to 57% of the mean size). Their spread doesn't show this error, and how it's shared among the steps is unknown.", "A random 75 early fragments were searched again, about three times as hard and from another seed. In rev-vdW-DF2 that found a state over 0.1 eV lower (3% of a mean formation energy) in 6 of them, by at most 0.8 eV. The larger ones among them had had about 50 to 65 starts on PET-MAD, where later ones have 112."], "formation_energy_eV": {"reaction": "Ni(solid) + 5 CH4(g) + H2O(g) + NH3(g) → Ni(CH3N(CH3)CH2C(CH3)O)* + 7 H2(g)", "rev-vdW-DF2": 3.39, "r²SCAN+rVV10": 3.83, "optB88-vdW": 3.25, "RPBE": 5.74, "range": "2.49 eV, 61% of their mean size (0.58 eV without RPBE)", "signs": "agree"}, "in_rev-vdW-DF2": {"bonded": "Ni to 3 Ni and 3 Si; N to 1 Ni", "bonds_to_the_slab_Å": {"Ni1–Si(s)": [2.3, 2.4, 2.73], "Ni1–Ni(s)": [2.43, 2.55, 2.65], "N11–Ni(s)": [2.05]}, "own_bonds_Å": {"Ni1–C6": 2.08, "C2–C6": 1.52, "Ni1–O7": 1.91, "C6–O7": 1.3, "C6–C8": 1.53, "C8–N11": 1.49, "N11–C12": 1.49, "N11–C16": 1.49}, "bader_charge_e": -0.1, "bader_charges_e": {"Ni1": 0.15, "C2": 0.01, "C6": 0.66, "O7": -1.06, "C8": 0.28, "N11": -0.91, "C12": 0.28, "C16": 0.28}, "work_function_eV": {"clean": 4.95, "with_it": 4.03}, "d_band_centre_of_the_bonded_atoms_when_clean_eV": -1.58, "largest_move_of_a_slab_atom_Å": 0.29, "wavenumbers_cm-1": "50 59 77 126 144 168 182 195 204 215 237 261 296 326 337 347 378 449 476 517 567 799 840 901 921 971 993 1013 1082 1105 1143 1154 1215 1279 1327 1339 1380 1384 1396 1412 1415 1418 1429 1434 1441 1448 2821 2890 2897 2904 2974 2989 2992 3000 3035 3041 3044", "poses_and_their_eV_above_it_on_the_structures_mesh": [["Ni to 3 Ni and 3 Si; N to 1 Ni", 0.0], ["Ni to 4 Ni and 2 Si; N to 1 Ni", 0.0], ["Ni to 3 Ni and 3 Si; O to 1 Ni", 0.13], ["Ni to 3 Ni and 3 Si; C to 1 Ni (×2); H to 1 Ni; O to 1 Ni", 0.25], ["Ni to 4 Ni and 3 Si; C to 1 Ni; O to 1 Ni", 0.33]], "structure_Å": "Ni1 0.00 0.00 0.47; C2 0.43 -1.78 2.81; H3 -0.64 -1.91 2.61; H4 0.58 -1.82 3.91; H5 0.98 -2.62 2.36; C6 0.90 -0.43 2.29; O7 0.07 0.56 2.30; C8 2.40 -0.25 2.57; H9 2.94 -1.13 2.18; H10 2.48 -0.29 3.68; N11 3.14 0.96 2.12; C12 2.51 2.20 2.66; H13 1.51 2.33 2.22; H14 2.39 2.11 3.76; H15 3.15 3.05 2.43; C16 4.50 0.86 2.72; H17 4.43 0.84 3.82; H18 5.09 1.73 2.41; H19 5.00 -0.05 2.36; Ni(s) -0.27 -0.15 -1.94; Si(s) -1.85 -1.83 -0.35; Si(s) 1.93 -0.55 -0.65; Si(s) -0.78 2.01 -0.58; Ni(s) 0.33 -2.23 -0.72; Ni(s) -2.36 0.34 -0.68; Ni(s) 3.42 1.08 0.10"}, "run_times": ["a search for a fragment's poses with the learned potential PET-MAD (91 atoms): 894 s on 16 vCPUs (Intel Xeon).", "relaxations with a learned potential, and not DFT (91 atoms): 34 s on one shared H100.", "rev-vdW-DF2 relaxation of a slab, 6 runs (72 to 91 atoms): 23 to 519 s each on 16 vCPUs (AMD EPYC, Intel Xeon).", "rev-vdW-DF2 single point on a slab, with a search for lower electronic states, 4 runs (72 to 91 atoms): 17 to 687 s each on 16 vCPUs (AMD EPYC, Intel Xeon).", "r²SCAN+rVV10 single point on a slab, with a search for lower electronic states, 2 runs (72 to 91 atoms): 100 to 174 s each on 16 vCPUs (AMD EPYC).", "optB88-vdW single point on a slab, with a search for lower electronic states, 2 runs (72 to 91 atoms): 37 to 46 s each on 16 vCPUs (AMD EPYC).", "RPBE single point on a slab, with a search for lower electronic states, 2 runs (72 to 91 atoms): 30 to 54 s each on 16 vCPUs (AMD EPYC).", "rev-vdW-DF2 force constants of an adsorbate by finite differences in the DFT code, 4 runs (91 atoms): 421 to 1,264 s each on 16 vCPUs (AMD EPYC, Intel Xeon)."]}